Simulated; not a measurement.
{"formula": "K4Fe4(PO4)5", "space_group": "Cc", "property": "band gap", "method": {"name": "HSE06, without phonons or spin–orbit coupling", "program": "dft", "known_error": "In our tests on 44 magnetic insulators of 3d metals, HSE06 missed the measured gap, mostly an edge of absorption, by 0.7 eV on average, and was usually too wide."}, "notes": ["Coordinates of k are in the reciprocal axes of the conventional cell.", "The remaining notes are on the crystal's structure and ground state.", "r²SCAN+U can choose the wrong magnetic order, or give one to a crystal that really has none.", "With a U, an order of the d orbitals can distort a crystal far more than it really does."], "structure": {"cell": {"a": 13.766, "b": 13.724, "c": 9.572, "beta": 90.54}, "sites": [["K", "4a", 0, 0.049, 0], ["K", "4a", 0.0658, 0.3822, 0.0954], ["K", "4a", 0.1625, 0.3766, 0.5899], ["K", "4a", 0.2315, 0.0507, 0.5196], ["Fe", "4a", 0.2343, 0.19, 0.8448], ["Fe", "4a", 0.3029, 0.383, 0.2585], ["Fe", "4a", 0.4243, 0.1178, 0.2656], ["Fe", "4a", 0.4926, 0.3093, 0.8406], ["P", "4a", 0.0243, 0.1633, 0.6839], ["P", "4a", 0.1978, 0.1663, 0.1898], ["P", "4a", 0.2742, 0.4138, 0.9159], ["P", "4a", 0.366, 0.2514, 0.5488], ["P", "4a", 0.4462, 0.0818, 0.9205], ["O", "4a", 0, 0.2696, 0.7221], ["O", "4a", 0.0067, 0.3277, 0.3787], ["O", "4a", 0.0466, 0.1556, 0.5276], ["O", "4a", 0.1101, 0.1245, 0.7669], ["O", "4a", 0.1117, 0.1301, 0.2787], ["O", "4a", 0.1729, 0.1497, 0.0377], ["O", "4a", 0.2055, 0.3312, 0.8752], ["O", "4a", 0.2174, 0.2745, 0.2243], ["O", "4a", 0.2404, 0.4946, 0.3343], ["O", "4a", 0.2641, 0.4385, 0.0715], ["O", "4a", 0.2786, 0.2227, 0.6354], ["O", "4a", 0.2876, 0.1047, 0.2325], ["O", "4a", 0.3393, 0.3375, 0.4515], ["O", "4a", 0.3401, 0.093, 0.8791], ["O", "4a", 0.3805, 0.3901, 0.8793], ["O", "4a", 0.3996, 0.1631, 0.4611], ["O", "4a", 0.4358, 0.4028, 0.2154], ["O", "4a", 0.4526, 0.2838, 0.6427], ["O", "4a", 0.4603, 0.0622, 0.0774], ["O", "4a", 0.4917, 0.0058, 0.3422]], "relaxed_in": "r²SCAN+U (U = 2.5 eV on Fe)", "starting_structure": "a calculated one from the Materials Project"}, "values": {"band_gap_eV": 1.2, "gap_type": "direct", "valence_top_at": "zone-boundary point k = (1, 0, 0)", "conduction_bottom_at": "zone-boundary point k = (1, 0, 0)", "least_direct_gap_eV": 1.2, "sizes_of_the_largest_moments_within_atomic_spheres_μB": {"Fe": 4.0, "O": 0.1}}, "ground_state": {"method": "r²SCAN+U", "program": "dft", "energy_above_hull_meV_per_atom": 0, "band_gap_eV": 0.66, "magnetic_order": "antiferromagnetic"}, "notes_on_the_results": {"notes": ["The valence bands are as high at the zone-boundary point k = (0.5, 0.5, 0), to within 0.01 eV.", "The conduction bands are as low at the zone-boundary point k = (0.5, 0.5, 0), to within 0.01 eV.", "The remaining notes are on the crystal's structure and ground state.", "The crystal's relaxation began in space group P-42_1c with 66 atoms in the primitive cell, and didn't keep that symmetry."]}, "run_times": {"this_property": ["HSE06 single point with band energies (66 atoms, 8 k-points, bands at 4 k-points, spin-polarised): 4.3 min on 32 vCPUs (Intel Xeon)."]}}